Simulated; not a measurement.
{"formula": "SrPdF6", "space_group": "R-3m", "property": "band gap under pressure", "method": {"name": "r²SCAN, from cells of slightly less and more volume with the shape and atoms relaxed, at 0 K", "program": "dft", "known_error": "In our tests of r²SCAN on nine mostly stiff crystals without moments, the gap's dE/d ln V was on average 1.0 eV from the measured one and its dE/dP 7 meV per GPa, though a soft crystal's error per GPa can be many times that."}, "notes": ["The remaining notes are on the crystal's structure and ground state.", "In our tests on compounds of Rh, Ir, Pd, Pt or Au with oxygen or a halogen, the gap in r²SCAN was typically 30 to 50% narrower than HSE06's, which may itself be too wide."], "caution": "Some of these results are doubtful; see the notes after them.", "structure": {"cell": {"a": 7.236, "c": 6.922}, "sites": [["Sr", "3a", 0, 0, 0], ["Pd", "3b", 0, 0, 0.5], ["F", "18h", 0.1188, 0.8812, 0.6733]], "relaxed_in": "r²SCAN", "starting_structure": "a calculated one from the Alexandria database"}, "values": {"gap_slope_with_pressure_meV_per_GPa": 0.0, "gap_slope_with_log_volume_eV": 0.0, "least_direct_gap_slope_with_log_volume_eV": -0.45, "hydrostatic_bulk_modulus_GPa": 64.3}, "ground_state": {"method": "r²SCAN", "program": "dft", "energy_above_hull_meV_per_atom": 7, "band_gap_eV": 2.47, "magnetic_order": "none"}, "notes_on_the_results": {"notes": ["With 2% less and more volume (steps of 0.02 in ln V), and the shape and atoms relaxed, the pressure changes by +1.37 and −1.20 GPa, which is a bulk modulus of 64.3 GPa. Each 1% of volume changes a by 0.41% and c by 0.19%.", "The r²SCAN gap changes by +1 meV when squeezed and by 0 meV when stretched, so dE/d ln V is 0.00 eV and dE/dP is 0.0 meV per GPa.", "The least direct gap changes by +10 meV when squeezed and by −8 meV when stretched, so its dE/d ln V is −0.45 eV and its dE/dP is 7.0 meV per GPa.", "A slope of under 1 eV in the volume is within the method's error, so even its sign is unsure.", "The remaining notes are on the crystal's structure and ground state.", "The crystal lies 7 meV per atom above another structure of this formula, one built by analogy with a form of BaIrF₆, in space group R-3."]}, "run_times": {"this_property": ["r²SCAN relaxation in a fixed cell, 5 runs (8 atoms, 325 k-points): from 10 s (1 step) to 18 s (3 steps) on 4 vCPUs (Intel Xeon), summing to 70 s.", "r²SCAN single point with band energies, 3 runs (8 atoms, 100 k-points, bands at 30 k-points): 9 s each on 4 vCPUs (Intel Xeon), summing to 27 s.", "Together these used 6.5 vCPU-minutes."]}}